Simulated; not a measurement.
{"formula": "YCo2Ga2B", "space_group": "P4/mmm", "property": "plasma frequency and Fermi velocity", "method": {"name": "r²SCAN", "program": "The DFT code and BoltzTraP2 26.3.1", "known_error": "In our tests on 28 metals, its plasma frequencies missed the measured ones by 13% in the median and were mostly too high, most of all in the magnets Fe and FeSn, at 1.7 and 2.6 times the measured."}, "notes": ["BoltzTraP2 interpolated the bands from 581 irreducible k-points. The sums over the Fermi surface are at 300 K, without spin–orbit coupling. The plasma frequency is Drude's, unscreened. All electrons are taken to have one mean free path λ, which isn't calculated. Correlations that make electrons heavier are left out.", "These are the figures of the magnetic order that is given, and can change much with that order.", "The remaining notes are on the crystal's structure and ground state.", "r²SCAN puts the magnetic metals Cr, Fe and Co too low in energy beside many of their compounds, so one that has been made can seem unstable, most of all where that element is among its competing phases.", "r²SCAN can give a metal moments that are too large, or that the real one lacks, and can choose the wrong order."], "values": {"plasma_frequency_eV": 3.7, "rms_fermi_velocity_1e5_m_per_s": 4.49, "resistivity_times_mean_free_path_1e-16_ohm_m2": 17.4, "lowest_plasma_frequency_eV": 2.97, "highest_plasma_frequency_eV": 4.01, "resistivity_times_mean_free_path_along_best_axis_1e-16_ohm_m2": 15.2, "resistivity_times_mean_free_path_along_worst_axis_1e-16_ohm_m2": 24.7, "spin_polarisation_of_current_percent": 70}, "structure": {"cell": {"a": 3.947, "c": 5.377}, "sites": [["Y", "1a", 0, 0, 0], ["Co", "2e", 0, 0.5, 0.5], ["Ga", "2h", 0.5, 0.5, 0.2351], ["B", "1b", 0, 0, 0.5]], "relaxed_in": "r²SCAN", "starting_structure": "a calculated one from the Alexandria database"}, "ground_state": {"method": "r²SCAN", "program": "dft", "energy_above_hull_meV_per_atom": 19, "magnetic_order": "ferromagnetic"}, "notes_on_the_results": {"notes": ["The plasma frequency is 4.01 eV in the ab plane and 2.97 along c, with a root mean square of 3.70.", "The resistivity times λ is 15.2 × 10⁻¹⁶ Ω m² in the ab plane and 24.7 along c, with a harmonic mean of 17.4.", "The mean plasma frequency is 3.41 eV for the majority spin and 1.43 eV for the minority spin, which add in squares. In these sums the two spins have 0.24 and 0.13 states per eV and atom, with root-mean-square velocities of 5.11 and 2.95 × 10⁵ m/s. With one relaxation time, the current's spin polarisation is 70%, in favour of the majority spin."]}, "run_times": {"this_property": ["r²SCAN single point with band energies, 5 runs (6 atoms, 1,176 k-points, spin-polarised): from 9 s (bands at 581 k-points) to 16 s (bands at 320 k-points) on 16 vCPUs (AMD EPYC), summing to 64 s.", "BoltzTraP2, band interpolation and Boltzmann transport, 3 runs (6 atoms, 6 bands): from 7 s (100 irreducible k-points) to 9 s (581 irreducible k-points) on 4 vCPUs (AMD EPYC), summing to 23 s.", "Together these used 19 vCPU-minutes."]}}